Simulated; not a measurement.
{"conductor": "AuAl2 (fluorite)", "space_group": "Fm-3m (225)", "shape": "a free-standing (110) film", "atoms_in_the_bare_cut's_repeat": "Al8Au4", "nominal_thickness_nm_at_r²SCAN's_lattice": 0.85, "series": ["The (110) films of AuAl2 (fluorite)"], "about": "The ballistic conductance counts the channels that are open along the current, with the atoms at rest. It's the most that this perfect periodic structure could pass, with ideal contacts, and isn't a resistivity: a real line conducts far less once it's longer than a mean free path, and roughness can scatter its surface's states most.", "method": "Plane-wave PAW DFT in VASP, in r²SCAN, PBEsol, RPBE and PBEsol+SOC, at 450 eV, with the datasets Al and Au, about 15 Å of vacuum and no dipole correction. The structure is r²SCAN's, and in PBEsol and RPBE it's scaled evenly to that method's own bulk volume, without being relaxed again. PBEsol+SOC adds spin–orbit coupling to PBEsol's converged potential, without further self-consistency. The self-consistent run, which gives the work function, has a Gaussian smearing of 0.06 eV, and k-points that span 60 Å or more. In its fixed potential we took the bands and their slopes at 712 k-points in r²SCAN, on a mesh that is 3 times as fine near the Fermi level. Our own script then continued each level linearly across its cell of that mesh, found the chemical potential at 300 K, and averaged the number of open channels over the electrons' energies. The bulk's values are calculated likewise, along the same direction. The nominal thickness is that of a layer that holds the conductor's atoms at the bulk's mean volume for an atom. The excess energy is at 0 K, over as much of the bulk crystal as its atoms make. 1 fΩ m² is 10⁻¹⁵ Ω m², and one quantum is 77.5 µS.", "structure_found_by": "It's a flat cut through the crystal. It keeps r²SCAN's bulk lattice along its plane, in the shortest repeat. PBEsol relaxed all its atoms, both as cut and from a shaken start with no symmetry. The shaken one ended no lower, to within 5 meV, so r²SCAN then relaxed the other. Longer repeats and other packings weren't searched, so it needn't be the lowest form, and a real film might reconstruct or break up. r²SCAN's relaxation has 0.1 eV of smearing, and k-points that span 40 Å or more. With those it also tried a start with parallel moments and one with mixed signs. No moment of 0.1 μB stayed that lowers the cell by 3 meV, so the final runs start with no spin.", "tests": "Our sums gave free electrons' exact conductance within 1% in one, two and three dimensions, but they can miscount at a node or a small gap, usually upwards, unless the mesh there is very fine. Several metals' bulk conductances are within about 1% of those that a second code, our DFT code, gave by another method, and CoSi's and CuAl2's within 3%. A finer mesh moved most tested bulks' by at most about 1%. In seven films, of Cu, Ru, Mo, NiAl, MoP, CoSi and NbAs, a cutoff of 600 eV, 5 Å more vacuum, denser k-points or a finer mesh for the bands moved r²SCAN's conductance by at most 1.1%, its excess energy by 0.4% and its work function by 0.03 eV (0.7%). ", "lab_check": "The conductance hasn't been checked against measurements. The work functions missed our check, on 24 clean faces of ten elements, in films of 1.5 nm or more, against Derry, Kern and Worth's recommended values (as arXiv:1902.07811 quotes them). On average r²SCAN's were 0.28 eV (5.9%) off, PBEsol's 0.20 eV (4.2%) and RPBE's 0.41 eV (8.7%), mostly too low, where our mark was 5%. Their changes between faces were 38 to 43% off, against a mark of 35%, though about 89% had the right sign.", "results": {"r²SCAN": {"ballistic_conductance_along": {"[1-10]": {"in_quanta_of_2e2_over_h_per_nm_of_width": 7.14, "per_area_of_the_cross_section_per_fOhm_m2": 0.651, "the_bulk's_per_fOhm_m2": 0.712, "over_the_bulk's": 0.914, "quanta_with_the_chemical_potential_shifted_by_eV": {"-0.2": 8.68, "-0.1": 7.28, "+0.1": 7.69, "+0.2": 7.53}, "conductivity_over_the_bulk's_if_all_states_had_one_lifetime": 0.649}, "[001]": {"in_quanta_of_2e2_over_h_per_nm_of_width": 7.55, "per_area_of_the_cross_section_per_fOhm_m2": 0.689, "the_bulk's_per_fOhm_m2": 0.734, "over_the_bulk's": 0.939, "quanta_with_the_chemical_potential_shifted_by_eV": {"-0.2": 8.22, "-0.1": 7.38, "+0.1": 7.94, "+0.2": 7.54}, "conductivity_over_the_bulk's_if_all_states_had_one_lifetime": 0.668}}, "density_of_states_at_the_chemical_potential_per_eV_and_atom_of_the_conductor": 0.401, "the_bulk's_density_of_states": 0.292, "work_function_eV": 4.63, "excess_energy_eV_per_atom": 0.361, "excess_energy_per_nominal_surface_J_m2": 1.36}, "PBEsol": {"lengths_scaled_by": 0.9993, "ballistic_conductance_along": {"[1-10]": {"in_quanta_of_2e2_over_h_per_nm_of_width": 7.62, "per_area_of_the_cross_section_per_fOhm_m2": 0.695, "the_bulk's_per_fOhm_m2": 0.717, "over_the_bulk's": 0.969, "quanta_with_the_chemical_potential_shifted_by_eV": {"-0.2": 9.36, "-0.1": 8.24, "+0.1": 7.97, "+0.2": 7.6}, "conductivity_over_the_bulk's_if_all_states_had_one_lifetime": 0.69}, "[001]": {"in_quanta_of_2e2_over_h_per_nm_of_width": 7.89, "per_area_of_the_cross_section_per_fOhm_m2": 0.72, "the_bulk's_per_fOhm_m2": 0.742, "over_the_bulk's": 0.97, "quanta_with_the_chemical_potential_shifted_by_eV": {"-0.2": 8.49, "-0.1": 8.05, "+0.1": 8.21, "+0.2": 7.71}, "conductivity_over_the_bulk's_if_all_states_had_one_lifetime": 0.688}}, "density_of_states_at_the_chemical_potential_per_eV_and_atom_of_the_conductor": 0.429, "the_bulk's_density_of_states": 0.302, "work_function_eV": 4.61, "excess_energy_eV_per_atom": 0.36, "excess_energy_per_nominal_surface_J_m2": 1.36}, "RPBE": {"lengths_scaled_by": 1.015, "ballistic_conductance_along": {"[1-10]": {"in_quanta_of_2e2_over_h_per_nm_of_width": 7.78, "per_area_of_the_cross_section_per_fOhm_m2": 0.699, "the_bulk's_per_fOhm_m2": 0.698, "over_the_bulk's": 1.0, "quanta_with_the_chemical_potential_shifted_by_eV": {"-0.2": 9.34, "-0.1": 8.35, "+0.1": 7.97, "+0.2": 7.46}, "conductivity_over_the_bulk's_if_all_states_had_one_lifetime": 0.694}, "[001]": {"in_quanta_of_2e2_over_h_per_nm_of_width": 8.1, "per_area_of_the_cross_section_per_fOhm_m2": 0.728, "the_bulk's_per_fOhm_m2": 0.727, "over_the_bulk's": 1.0, "quanta_with_the_chemical_potential_shifted_by_eV": {"-0.2": 8.5, "-0.1": 8.3, "+0.1": 8.3, "+0.2": 7.79}, "conductivity_over_the_bulk's_if_all_states_had_one_lifetime": 0.702}}, "density_of_states_at_the_chemical_potential_per_eV_and_atom_of_the_conductor": 0.459, "the_bulk's_density_of_states": 0.309, "work_function_eV": 4.45, "excess_energy_eV_per_atom": 0.286, "excess_energy_per_nominal_surface_J_m2": 1.05}, "PBEsol+SOC": {"lengths_scaled_by": 0.9993, "ballistic_conductance_along": {"[1-10]": {"in_quanta_of_2e2_over_h_per_nm_of_width": 6.96, "per_area_of_the_cross_section_per_fOhm_m2": 0.635, "the_bulk's_per_fOhm_m2": 0.666, "over_the_bulk's": 0.954, "quanta_with_the_chemical_potential_shifted_by_eV": {"-0.2": 7.55, "-0.1": 6.92, "+0.1": 7.42, "+0.2": 7.58}, "conductivity_over_the_bulk's_if_all_states_had_one_lifetime": 0.68}, "[001]": {"in_quanta_of_2e2_over_h_per_nm_of_width": 6.69, "per_area_of_the_cross_section_per_fOhm_m2": 0.611, "the_bulk's_per_fOhm_m2": 0.661, "over_the_bulk's": 0.924, "quanta_with_the_chemical_potential_shifted_by_eV": {"-0.2": 5.77, "-0.1": 5.81, "+0.1": 7.23, "+0.2": 7.14}, "conductivity_over_the_bulk's_if_all_states_had_one_lifetime": 0.543}}, "density_of_states_at_the_chemical_potential_per_eV_and_atom_of_the_conductor": 0.454, "the_bulk's_density_of_states": 0.302}}, "agreement_on_the_conductance_per_area": {"[1-10]": {"range_across_methods_as_percent_of_their_mean": 10, "it_is": "within 3% of the bulk's in at least one method"}, "[001]": {"range_across_methods_as_percent_of_their_mean": 17, "it_is": "within 3% of the bulk's in at least one method"}}, "inside_the_film": {"about": "In r²SCAN. The shares of the conductance along [1-10] weigh each state by its projections on the atoms' spheres, which favour d orbitals.", "layers": 4, "spacings_of_the_top_layers_in_the_bulk_and_here_A": [[2.123, 2.082], [2.123, 2.114], [2.123, 2.082]], "percent_of_the_conductance_by_layer_from_the_top": [["Al2Au", 27.6], ["Al2Au", 22.4], ["Al2Au", 22.4], ["Al2Au", 27.6]]}, "structure_in_r²SCAN": {"repeat_A": [[4.2457, 0.0, 0.0], [0.0, 6.0043, 0.0]], "currents'_directions": {"[1-10]": [1.0, 0.0, 0.0], "[001]": [0.0, 1.0, 0.0]}, "atoms_A": [["Au", 0.0, 6.004, 7.581], ["Al", 2.123, 1.481, 7.552], ["Al", 2.123, 4.524, 7.552], ["Au", 2.123, 3.002, 9.664], ["Al", 0.0, 4.474, 9.632], ["Al", 0.0, 1.53, 9.632], ["Au", 0.0, 6.004, 11.736], ["Al", 2.123, 1.472, 11.768], ["Al", 2.123, 4.532, 11.768], ["Au", 2.123, 3.002, 13.819], ["Al", 0.0, 4.483, 13.848], ["Al", 0.0, 1.522, 13.848]]}, "run_times": ["r²SCAN relaxation of a bulk crystal, in VASP, 2 runs (3 atoms): 28 to 55 s each on 16 vCPUs (AMD EPYC, Intel Xeon).", "r²SCAN bands of a bulk crystal, in VASP (3 atoms): 250 s on 32 vCPUs (AMD EPYC).", "PBEsol relaxation of a bulk crystal, in VASP, 2 runs (3 atoms): 12 to 22 s each on 16 vCPUs (AMD EPYC, Intel Xeon).", "PBEsol bands of a bulk crystal, in VASP (3 atoms): 193 s on 32 vCPUs (AMD EPYC).", "RPBE relaxation of a bulk crystal, in VASP, 2 runs (3 atoms): 10 to 20 s each on 16 vCPUs (Intel Xeon).", "RPBE bands of a bulk crystal, in VASP (3 atoms): 157 s on 32 vCPUs (AMD EPYC).", "PBEsol bands with spin–orbit coupling of a bulk crystal, in VASP (3 atoms): 761 s on 32 vCPUs (Intel Xeon).", "PBEsol relaxation of a film, in VASP, 2 runs (12 atoms): 120 to 239 s each on 16 vCPUs (AMD EPYC).", "r²SCAN relaxation of a film, in VASP (12 atoms): 278 s on 16 vCPUs (AMD EPYC).", "r²SCAN single point of a film, in VASP, 2 runs (12 atoms): 443 to 539 s each on 16 vCPUs (AMD EPYC, Intel Xeon).", "r²SCAN bands of a film, in VASP (12 atoms): 4,495 s on 16 vCPUs (Intel Xeon).", "r²SCAN single point of a bulk crystal, in VASP (3 atoms): 153 s on 16 vCPUs (AMD EPYC).", "PBEsol bands of a film, in VASP (12 atoms): 1,963 s on 16 vCPUs (Intel Xeon).", "PBEsol single point of a bulk crystal, in VASP (3 atoms): 56 s on 16 vCPUs (AMD EPYC).", "RPBE bands of a film, in VASP (12 atoms): 3,617 s on 16 vCPUs (AMD EPYC).", "RPBE single point of a bulk crystal, in VASP (3 atoms): 65 s on 16 vCPUs (AMD EPYC).", "PBEsol bands with spin–orbit coupling of a film, in VASP (12 atoms): 10,523 s on 16 vCPUs (AMD EPYC)."]}